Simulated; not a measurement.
{"formula": "GaAs", "space_group": "F-43m", "property": "a dopant's or impurity's charge states, levels and formation energy", "of": {"defect": "interstitial Ag"}, "series": ["Guests between the atoms in GaAs (F-43m)", "Ag between the atoms in different crystals"], "results": {"r²SCAN": {"method": {"name": "r²SCAN supercell at one k-point, searched from several starting structures in PBEsol, corrected for its size, and set against HSE06's band edges, with the energies of the states that are stable or nearly so from a larger supercell of 128 atoms at four k-points", "program": "VASP 6.6.1 for the supercells and the alignment of the band edges, and our DFT code for the host's permittivities, gap in HSE06 and competing phases, with our own scripts for the search, the relaxations and the size correction", "known_error": "As it's run here, against 10 measured levels of interstitials (all in Si or Ge), this method was 0.08 eV off on average, or 7% of the gap (18% at worst), where guessing mid-gap is 27% off. Any that it didn't find in the gap (2) count as at its edge. That passed our mark. As it's run here, against 33 measured levels of 4d and 5d metals on a site (21 in Si or Ge), this method was 0.18 eV off on average, or 14% of the gap (35% at worst), and mostly too high, where guessing mid-gap is 26% off. Any that it didn't find in the gap (5) count as at its edge. That passed our mark. The tests of the method as it's run here weren't blind: the calculation, and our rules for which values count, were refined after results on those cases had been seen, though nothing was fitted to them. Formation energies were checked only for 8 interstitial 3d metals in Si, and were 0.43 eV (16%) from measured ones on average, and mostly too low.", "formation_energies": "They are VASP's, all lowered by 0.02 eV, which is our DFT code's difference from it on single points at a charge of +1, each with its own elements. That is because VASP's PAW files here are lighter."}, "values": {"host_band_gap_in_HSE06_eV": 1.36, "stable_charges": [1, 0], "transition_levels": [{"charges": "+1/0", "rests_on": "a hydrogen-like model with r²SCAN's band mass", "above_valence_band_eV": 1.35, "below_conduction_band_eV": 0.01, "kind": "shallow donor"}], "formation_energy_with_fermi_level_at_valence_band_top_eV": {"+1": 1.47, "0": 2.82}, "formation_energy_with_fermi_level_in_mid_gap_eV": 2.15, "growth_for_these_energies": {"favours_the_defect": "most", "chemical_potentials_from_elements_at_0_K_eV": {"Ag": 0.0}, "in_equilibrium_with": ["elemental Ag"]}}, "bader_charges": {"method": "Bader's partition of r²SCAN's density in our DFT code, on VASP's structures and spins, in units of e. They are usually much smaller than formal charges.", "by_the_cell's_charge": {"+1": {"guest": 0.19, "nearest_neighbours": [{"element": "Ga", "count": 4, "mean_charge": 0.73, "in_the_perfect_crystal": 0.77}, {"element": "As", "count": 6, "mean_charge": -0.75, "in_the_perfect_crystal": -0.77}]}}}, "second_code": {"method": "Our DFT code repeated the stable states in r²SCAN as single points on VASP's structures and spins, with its own PAW files and its own energies of the elements. It then searched each for a lower electronic state, with the spin free and the atoms held. The structures, the band edges, any change in a larger supercell and any hydrogen-like estimate are taken from the first calculation, so those aren't checked.", "formation_energy_from_the_elements_in_mid_gap": {"VASP_eV": 2.17, "dft_eV": 2.15, "difference_as_percent": -0.8}, "search_by_charge": {"+1": "It found no state more than 0.05 eV lower."}}}, "HSE06": {"method": {"name": "HSE06 supercell at one k-point, with the atoms relaxed from where r²SCAN left them after a search in PBEsol, and corrected for its size, with r²SCAN's changes of energy in a larger supercell of 128 atoms at four k-points", "program": "Our DFT code, after the semilocal runs in VASP 6.6.1, with our own scripts for the search, the relaxations and the size correction", "known_error": "As it's run here, against 9 measured levels of interstitials (all in Si or Ge), this method was 0.13 eV off on average, or 12% of the gap (28% at worst), where guessing mid-gap is 26% off. Any that it didn't find in the gap (2) count as at its edge. That missed our pass mark, since it lacked over a fifth of the levels. It gave no value for 1 more. As it's run here, against 33 measured levels of 4d and 5d metals on a site (21 in Si or Ge), this method was 0.12 eV off on average, or 10% of the gap (32% at worst), and mostly too high, where guessing mid-gap is 26% off. Any that it didn't find in the gap (6) count as at its edge. That passed our mark. The tests of the method as it's run here weren't blind: the calculation, and our rules for which values count, were refined after results on those cases had been seen, though nothing was fitted to them."}, "values": {"host_band_gap_eV": 1.36, "stable_charges": [1, 0], "transition_levels": [{"charges": "+1/0", "rests_on": "a hydrogen-like model with r²SCAN's band mass", "above_valence_band_eV": 1.36, "below_conduction_band_eV": 0.0, "kind": "shallow donor"}]}}, "DD-RSH-CAM": {"method": {"name": "DD-RSH-CAM supercell at one k-point, with the atoms relaxed from where r²SCAN left them after a search in PBEsol, and corrected for its size, with r²SCAN's changes of energy in a larger supercell of 128 atoms at four k-points", "program": "Our DFT code, after the semilocal runs in VASP 6.6.1, with our own scripts for the search, the relaxations and the size correction", "known_error": "As it's run here, against 9 measured levels of interstitials (all in Si or Ge), this method was 0.23 eV off on average, or 20% of the gap (54% at worst), and mostly too high, where guessing mid-gap is 26% off. Any that it didn't find in the gap (2) count as at its edge. That missed our pass mark, since it lacked over a fifth of the levels. It gave no value for 1 more. As it's run here, against 31 measured levels of 4d and 5d metals on a site (21 in Si or Ge), this method was 0.17 eV off on average, or 13% of the gap (32% at worst), and mostly too high, where guessing mid-gap is 25% off. Any that it didn't find in the gap (6) count as at its edge. That passed our mark. It gave no value for 2 more. The tests of the method as it's run here weren't blind: the calculation, and our rules for which values count, were refined after results on those cases had been seen, though nothing was fitted to them."}, "values": {"host_band_gap_eV": 1.57, "stable_charges": [1, 0], "transition_levels": [{"charges": "+1/0", "rests_on": "a hydrogen-like model with r²SCAN's band mass", "above_valence_band_eV": 1.57, "below_conduction_band_eV": 0.0, "kind": "shallow donor"}]}}}, "agreement": "The functionals r²SCAN, HSE06 and DD-RSH-CAM agree that this defect can turn positive (a donor level), and that it is stable at a charge of +1 and 0. A level counts here however deep it is, and needn't dope the crystal. The one level that can be compared is (+1/0): r²SCAN, HSE06 and DD-RSH-CAM make it shallow by the same hydrogen-like model, and differ by 1% of the gap. These results aren't independent: the hybrids start from r²SCAN's structures and spins, or from each other's, and try no other charge, and r²SCAN takes HSE06's band edges.", "formation_energy_from_the_elements_in_mid_gap": {"about": "The guest comes from its element at 0 K, and any atom that it replaces returns to its own, so no compound limits their chemical potentials. The Fermi level is in the middle of HSE06's gap, and each method has its own lowest charge there. The elements have r²SCAN's structures and magnetic orders in each method, but for weak moments and moves worth under 0.05 eV, and any change that r²SCAN found in a larger supercell is added in each. Unless it's noted otherwise, the r²SCAN and rev-vdW-DF2 values are VASP's, shifted by our DFT code's difference from it on single points in r²SCAN. The HSE06 value comes from the same code and supercells as its levels, with no dispersion forces. The rev-vdW-DF2 value comes from single points in VASP on r²SCAN's structures and spins, at each charge within 0.5 eV of the lowest in r²SCAN. HSE06's and rev-vdW-DF2's formation energies haven't been checked against measurements.", "r²SCAN": {"program": "VASP, shifted towards our DFT code", "charge": 1, "energy_eV": 2.15}, "HSE06": {"program": "our DFT code", "charge": 1, "energy_eV": 2.04, "by_charge_with_fermi_level_at_valence_band_top_eV": {"+1": 1.36}}, "rev-vdW-DF2": {"program": "VASP, shifted towards our DFT code", "charge": 1, "energy_eV": 2.09}, "agreement": {"on_the_sign": "they agree", "spread_eV": 0.11, "spread_as_percent_of_the_mean_size": 5}}, "explaining_quantities": {"about": "These are for the first supercell, and the charges that came out stable, except those whose energy is only an estimate. Each functional relaxes from the last one's structure, and stops once it's predicted to gain under 8 meV more (16 in r²SCAN, after its first step), so distances may be a few hundredths of an Å off its own minimum, or still the last one's. One k-point can split bonds that should be equal, by as much as 6% for a soft centre in a narrow gap, and so a splitting of that size doesn't show a real distortion. A guest's move off its site may be false too. Orbitals are Kohn–Sham ones at the supercell's one k-point, which misses the band edges, and count from that functional's own valence-band top with no correction for the cell's charge, so they aren't transition levels. The nearest atoms needn't all be bonded.", "host_band_edges_on_r²SCAN's_structure_with_the_mean_potentials_aligned": {"r²SCAN": {"valence_band_top_eV": 0.0, "conduction_band_bottom_eV": 0.93}, "HSE06": {"valence_band_top_eV": -0.17, "conduction_band_bottom_eV": 1.19}}, "host_static_permittivity_in_r²SCAN_principal_values": [13.6, 13.6, 13.6], "r²SCAN": {"moments_and_shares": "within VASP's atomic spheres", "by_charge": {"+1": {"nearest_atoms_Å": {"Ga": [2.59, 2.6, 2.6, 2.6], "As": [2.85, 2.87, 2.88, 2.89, 2.9, 2.91]}, "largest_move_of_a_host_atom_Å": 0.16, "the_cell's_moment_μB": 0, "highest_filled_orbital": {"eV": -0.14, "percent_on_the_guest": 1}, "lowest_empty_orbital": {"eV": 1.7, "percent_on_the_guest": 14}}}}, "HSE06": {"moments_and_shares": "Hirshfeld's and Voronoi's, in our DFT code", "by_charge": {"+1": {"nearest_atoms_Å": {"Ga": [2.61, 2.61, 2.61, 2.62], "As": [2.84, 2.86, 2.86, 2.87, 2.88, 2.9]}, "largest_move_of_a_host_atom_Å": 0.18, "the_cell's_moment_μB": 0, "highest_filled_orbital": {"eV": -0.21, "percent_on_the_guest": 1}, "lowest_empty_orbital": {"eV": 2.13, "percent_on_the_guest": 11}}}}, "DD-RSH-CAM": {"moments_and_shares": "Hirshfeld's and Voronoi's, in our DFT code", "by_charge": {"+1": {"nearest_atoms_Å": {"Ga": [2.61, 2.62, 2.62, 2.62], "As": [2.83, 2.85, 2.86, 2.87, 2.88, 2.89]}, "largest_move_of_a_host_atom_Å": 0.19, "the_cell's_moment_μB": 0, "highest_filled_orbital": {"eV": -0.19, "percent_on_the_guest": 1}, "lowest_empty_orbital": {"eV": 2.16, "percent_on_the_guest": 11}}}}}, "structure": {"host": {"relaxed_in": "r²SCAN", "relaxed_by": "our DFT code", "cell": {"a": 5.668}, "sites": [["Ga", "4a", 0, 0, 0], ["As", "4c", 0.25, 0.25, 0.25]], "starting_structure": "a measured one from the Crystallography Open Database"}, "defect_in_r²SCAN": {"supercell_vectors_Å": [[-8.502, 0.0, 8.502], [0.0, 8.502, 8.502], [-8.502, 8.502, 0.0]], "the_16_nearest_atoms_from_the_guest_by_charge_Å": {"+1": [["Ga", -1.48, -1.52, 1.49], ["Ga", 1.52, 1.48, 1.5], ["Ga", -1.5, 1.48, -1.52], ["Ga", 1.5, -1.51, -1.49], ["As", 0.01, 2.85, -0.01], ["As", -2.87, -0.02, -0.02], ["As", 0.03, -0.03, 2.88], ["As", 0.0, -0.02, -2.89], ["As", 2.9, -0.03, 0.01], ["As", 0.01, -2.91, 0.0], ["Ga", -1.42, 4.23, 1.43], ["Ga", -4.25, 1.4, 1.42], ["Ga", -1.42, 1.4, 4.26], ["Ga", 1.45, 4.23, -1.44], ["Ga", 1.44, 1.4, -4.27], ["Ga", -4.25, -1.47, -1.44]]}}}, "notes": {"on all the methods": ["Charges from +3 to −3 were calculated, in a supercell of 54 atoms whose images lie 12.0 Å apart. There, at one mean-value k-point, away from Γ, VASP relaxed 29 defect structures with PBEsol, and then, with r²SCAN, the best at each charge that the defect held. A relaxation stops, often at its first step in the second functional, once it is predicted to gain under 4 meV more in the first or 8 meV in the second (16 after its first step), and that gain is counted. One that runs out of steps may have up to 50 meV left. The size correction (after Kumagai and Oba) uses a static permittivity of 13.6. Of the structures in PBEsol, 12 began from random places, at a charge of +1. Where PBEsol left other forms near the best there, the lowest few were relaxed in r²SCAN too. That stage found no clearly lower state that is counted.", "Only its likeliest places and some random ones were calculated, so a lower one may have been missed.", "A guest that takes a host atom's site, and leaves that atom between the others, can count as this defect too, but the search often misses such forms. The values aren't compared with those of the two as separate defects, which may cost less.", "Only the nearest neighbours are listed, so longer bonds may be left out.", "Every value leaves out spin–orbit coupling, which in r²SCAN narrows the host's gap by 0.11 eV (11%).", "The host was relaxed with its symmetry kept. On a coarser k-mesh that both codes took, VASP's gap with the supercell's PAW files differs from our DFT code's in HSE06 by −0.016 eV (−1.2%), and in DD-RSH-CAM by −0.075 eV (−4.7%). The conduction-band bottom is set by our DFT code's gap, so depths below it from VASP's cells would change by as much against VASP's own.", "DD-RSH-CAM's share of exact exchange comes from the electronic permittivity in r²SCAN, and wasn't made self-consistent. Fitted to the screening in the random-phase approximation on r²SCAN's bands, its inverse range is 1.20 Å⁻¹.", "The search can still miss a lower structure. In 91 settled defects of a random sample, twelve further random starting structures at each charge that they held lowered the least energy at some Fermi level by over 0.1 eV in 11, in r²SCAN's first supercell. The median of those falls was 0.4 eV (17% of the gap), and the largest 1.9 eV. Counting unstable charges too, 27 of 424 states fell by over 0.1 eV. This record's values include no such further random structures.", "To scale any error here, 0.1 eV is 7.4% of this crystal's gap in HSE06. The tests and other runs of ours that the methods' notes cite mostly used earlier builds of the programs."], "on r²SCAN": ["Aligned by the mean electrostatic potential, HSE06's valence-band top lies 0.17 eV below r²SCAN's, and its conduction-band bottom 0.25 eV above r²SCAN's, whose gap is 0.93 eV with the supercell's settings. Unless it is said below, a deep level stays put while those edges move, so its depth changes by that edge's shift.", "With r²SCAN, VASP also relaxed the states that are stable or nearly so in a larger supercell, of 128 atoms whose images lie 16.0 Å apart, and corrected them likewise. That changed their energies by −0.01 eV at +1. In that cell they and the perfect crystal were last relaxed with four k-points in place of one, which by itself changed their energies by up to 0.01 eV. The results include those changes, while the structures are the first cell's. Any other charge takes the change of the nearest one that was repeated. Counting from the valence-band top, the first cell alone gave (+1/0) shallow, under 0.01 eV from the conduction-band bottom by a hydrogen-like model.", "The level (+1/0) is shallow: no deeper state of its electron was found by a search that began in PBEsol, and a hydrogen-like model with a calculated band mass of 0.072 free-electron masses binds it by under 0.01 eV.", "At a charge of +1, it has 4 Ga at 2.60 Å and 6 As at 2.85 to 2.91 Å.", "Where Ag has a partly filled d or f shell, its levels are less sure, since r²SCAN misplaces such a shell.", "With the Fermi level at the valence-band top, the formation energy is 5.70 eV at a charge of −1. By these runs that charge is never stable, and in a larger cell the defect may not keep it.", "The chemical potentials rest on energies at 0 K in r²SCAN, by our DFT code, of the elements, the host and any competing phases, each relaxed within its symmetry and searched for lower magnetic states in small cells. Those phases were picked from lists of known and predicted crystals by earlier calculations and learned potentials' estimates, so one may have been missed. Unmeasured cells that seem to be only the host with a little of the guest weren't counted."], "on HSE06": ["Our DFT code then relaxed the perfect cell and three of the defect's structures in HSE06, on the same lattice. The perfect cell's atoms hardly moved. The valence-band top is the perfect cell's highest level, moved by HSE06's step from its k-point to the true top, and the gap of 1.4 eV is HSE06's by our DFT code.", "At each structure's end our DFT code searched for a lower electronic state, with the net spin free. The atoms were held in that search, so it can miss a state that is lower only once they have moved. For the states that count it found none more than 0.03 eV lower.", "With r²SCAN, VASP also relaxed the states that are stable or nearly so in a larger supercell, of 128 atoms whose images lie 16.0 Å apart, and corrected them likewise. That changed their energies by −0.01 eV at +1. In that cell they and the perfect crystal were last relaxed with four k-points in place of one, which by itself changed their energies by up to 0.01 eV. HSE06 wasn't run in that cell, and its energies at those charges are given the same changes. Any other charge takes the change of the nearest one that was repeated.", "As the Fermi level rises through the gap, the defect's charge goes from +1 to 0. (+1/0) is shallow: no deeper state of its electron was found, and a hydrogen-like model with a calculated band mass of 0.072 free-electron masses binds it by under 0.01 eV. No negative state was found to be stable in the gap.", "Counting from the valence-band top, the study from r²SCAN's energies, in the same gap, has (+1/0) shallow, under 0.01 eV from the conduction-band bottom by a hydrogen-like model.", "At a charge of +1, it has 4 Ga at 2.61 Å and 6 As at 2.84 to 2.90 Å.", "The defect's own relaxation in HSE06 gained 0.01 eV at +1, 0.01 eV at 0 and 0.01 eV at −1.", "Where Ag has a partly filled d or f shell, its levels are less sure, since its starting structures and spins come from semilocal functionals, and a hybrid too can misplace such a shell.", "A shallow level's depth isn't the hybrid's own, since the model takes the mass and permittivity that the study in r²SCAN used."], "on DD-RSH-CAM": ["Our DFT code then relaxed the perfect cell and three of the defect's structures in DD-RSH-CAM, on the same lattice. The perfect cell's atoms hardly moved. The valence-band top is the perfect cell's highest level, moved by DD-RSH-CAM's step from its k-point to the true top, and the gap of 1.6 eV is DD-RSH-CAM's by our DFT code. DD-RSH-CAM's share of exact exchange falls from 100% at short range to 9% at long range, which is the inverse of the crystal's electronic permittivity, and is half way between at 0.4 Å.", "At each structure's end our DFT code searched for a lower electronic state, with the net spin free. The atoms were held in that search, so it can miss a state that is lower only once they have moved. For the states that count it found none more than 0.03 eV lower.", "With r²SCAN, VASP also relaxed the states that are stable or nearly so in a larger supercell, of 128 atoms whose images lie 16.0 Å apart, and corrected them likewise. That changed their energies by −0.01 eV at +1. In that cell they and the perfect crystal were last relaxed with four k-points in place of one, which by itself changed their energies by up to 0.01 eV. DD-RSH-CAM wasn't run in that cell, and its energies at those charges are given the same changes. Any other charge takes the change of the nearest one that was repeated.", "As the Fermi level rises through the gap, the defect's charge goes from +1 to 0. (+1/0) is shallow: no deeper state of its electron was found, and a hydrogen-like model with a calculated band mass of 0.072 free-electron masses binds it by under 0.01 eV. No negative state was found to be stable in the gap (though the crossing (+1/−1) lies only 0.44 eV inside the conduction band).", "Counting from the valence-band top, the study from r²SCAN's energies, in HSE06's gap of 1.4 eV, has (+1/0) shallow, under 0.01 eV from the conduction-band bottom by a hydrogen-like model.", "At a charge of +1, it has 4 Ga at 2.62 Å and 6 As at 2.83 to 2.89 Å.", "The defect's own relaxation in DD-RSH-CAM gained 0.01 eV at +1, 0.01 eV at 0 and 0.02 eV at −1.", "Where Ag has a partly filled d or f shell, its levels are less sure, since its starting structures and spins come from semilocal functionals, and a hybrid too can misplace such a shell.", "A shallow level's depth isn't the hybrid's own, since the model takes the mass and permittivity that the study in r²SCAN used."]}, "run_times": ["HSE06 single point, with a search for lower states, in our DFT code (54 atoms): 16 s on one H100.", "HSE06 relaxation, with a search for lower states, in our DFT code (54 atoms): 10 s on one H100.", "HSE06 band edges of the host in our DFT code (2 atoms): 6 s on 16 vCPUs (AMD EPYC).", "HSE06 relaxation, with a search for lower states, in our DFT code, 3 runs (55 atoms): 17 to 23 s each on one H200.", "DD-RSH-CAM single point, with a search for lower states, in our DFT code (54 atoms): 23 s on one H100.", "DD-RSH-CAM relaxation, with a search for lower states, in our DFT code (54 atoms): 14 s on one H100.", "DD-RSH-CAM band edges of the host in our DFT code (2 atoms): 8 s on 16 vCPUs (AMD EPYC).", "DD-RSH-CAM relaxation, with a search for lower states, in our DFT code, 3 runs (55 atoms): 24 to 30 s each on one H200.", "HSE06 single point of a reference in our DFT code (1 atoms): 9 s on 8 vCPUs (AMD EPYC).", "r²SCAN single point, with a search for lower states, in our DFT code, 2 runs (54 to 55 atoms): 36 to 43 s each on 8 vCPUs (AMD EPYC).", "r²SCAN single point of a reference in our DFT code (1 atoms): 5 s on 8 vCPUs (AMD EPYC)."]}